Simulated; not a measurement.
{"formula": "BaCu4As2", "space_group": "R-3m", "property": "phonon spectrum", "method": {"name": "harmonic phonons by finite displacements in r²SCAN", "program": "Our DFT code for the forces and phonopy 4.13 for the interpolation, with our own scripts for the force constants and sums", "known_error": "In our tests of r²SCAN, 11 of 136 crystals with a measured structure had an imaginary mode, and in 7 crystals whose lowest mode was at 20i to 73i cm⁻¹, VASP's lay within 9 cm⁻¹ of it."}, "notes": ["The force constants are from frozen waves at 8 distinct wavevectors, on a superlattice that is at least 16 Å across.", "The electrons are smeared by 0.15 eV, which weakens any anomaly that comes from the Fermi surface.", "The zone's boundary is listed only where a wave doubles the cell.", "In a metal an imaginary mode can depend on the functional: in our test on a compound without moments, one of about 70i cm⁻¹ in r²SCAN was a real 75 in PBEsol.", "The k-points can move a metal's low modes far: in our tests a denser mesh raised one by half in one metal, and made a large imaginary one real in another.", "The dispersion's lines are in the reciprocal axes of the conventional cell, and run from Γ up to the wave that doubles the primitive cell. A point with * is interpolated, which is least sure for the lowest branches, and can make a real mode imaginary.", "A negative frequency is an imaginary one.", "Wavevectors q are in the reciprocal axes of the conventional cell.", "The remaining notes are on the crystal's structure and ground state.", "A real form can lie above another if it is made at high pressure or temperature. DFT can also misrank two forms, as r²SCAN puts rutile above anatase, and hcp Co above bcc."], "caution": "Some of these results are doubtful; see the notes after them.", "values": {"has_imaginary_modes": true, "most_imaginary_frequency_cm-1": -45, "most_imaginary_at": "q = (1/2, 0, 1/2)", "highest_frequency_cm-1": 212, "optical_frequencies_at_gamma_cm-1": [49, 49, 60, 60, 86, 100, 100, 103, 113, 114, 135, 135, 190, 190, 191, 191, 193, 201], "frequencies_at_zone_boundary_cm-1": {"q = (1/2, 0, 1/2)": [-45, 49, 63, 68, 75, 78, 89, 91, 115, 116, 122, 122, 123, 149, 155, 182, 184, 197, 204, 207, 207], "q = (0, 1/2, 1)": [-43, 48, 57, 65, 77, 85, 88, 97, 110, 111, 117, 124, 129, 145, 156, 181, 185, 196, 204, 207, 208], "q = (0, 0, 3/2)": [14, 14, 38, 38, 71, 84, 84, 85, 85, 85, 86, 105, 111, 136, 136, 190, 190, 192, 192, 198, 202]}, "dispersion_cm-1": {"(ζ, 0, 0)": {"ζ = 0": [0, 0, 0, 49, 49, 60, 60, 86, 100, 100, 103, 113, 114, 135, 135, 190, 190, 191, 191, 193, 201], "ζ = 3/8*": [-41, 47, 64, 65, 78, 78, 88, 96, 109, 113, 114, 126, 127, 141, 150, 177, 190, 197, 205, 205, 207], "ζ = 1/2*": [-44, 49, 64, 64, 76, 79, 90, 92, 114, 114, 119, 123, 125, 148, 156, 182, 184, 196, 204, 207, 207], "ζ = 3/4": [-25, 45, 51, 62, 74, 81, 91, 97, 103, 105, 108, 115, 131, 134, 140, 176, 192, 194, 199, 202, 208], "ζ = 9/8*": [-15, 37, 46, 52, 68, 74, 82, 86, 93, 98, 102, 109, 115, 135, 136, 184, 192, 193, 193, 199, 204], "ζ = 3/2": [-43, 48, 57, 65, 77, 85, 88, 97, 110, 111, 117, 124, 129, 145, 156, 181, 185, 196, 204, 207, 208]}, "(ζ, ζ, 0)": {"ζ = 0": [0, 0, 0, 49, 49, 60, 60, 86, 100, 100, 103, 113, 114, 135, 135, 190, 190, 191, 191, 193, 201], "ζ = 1/6*": [-12, 40, 53, 67, 78, 80, 96, 98, 99, 104, 115, 125, 129, 136, 142, 173, 192, 198, 198, 206, 209], "ζ = 1/4": [-7, 34, 52, 77, 80, 87, 92, 100, 108, 111, 122, 125, 135, 149, 155, 170, 183, 203, 204, 208, 211], "ζ = 1/3*": [15, 36, 36, 82, 87, 91, 91, 104, 106, 113, 120, 121, 140, 161, 162, 167, 177, 206, 206, 209, 210], "ζ = 1/2": [-43, 48, 57, 65, 77, 85, 88, 97, 110, 111, 117, 124, 129, 145, 156, 181, 185, 196, 204, 207, 208]}, "(0, 0, ζ)": {"ζ = 0": [0, 0, 0, 49, 49, 60, 60, 86, 100, 100, 103, 113, 114, 135, 135, 190, 190, 191, 191, 193, 201], "ζ = 3/8*": [5, 5, 22, 46, 46, 64, 64, 86, 99, 99, 103, 110, 115, 135, 135, 190, 190, 191, 191, 193, 201], "ζ = 3/4*": [9, 9, 42, 42, 43, 70, 70, 85, 96, 96, 100, 108, 113, 135, 135, 190, 190, 192, 192, 195, 202], "ζ = 9/8*": [13, 13, 39, 39, 61, 77, 77, 84, 91, 91, 94, 106, 111, 136, 136, 190, 190, 192, 192, 196, 202], "ζ = 3/2": [14, 14, 38, 38, 71, 84, 84, 85, 85, 85, 86, 105, 111, 136, 136, 190, 190, 192, 192, 198, 202]}}, "density_of_states": {"bin_width_cm-1": 20, "percent_of_modes": [1, 3, 7, 9, 16, 14, 12, 6, 5, 10, 14], "percent_imaginary": 3.8}, "mean_frequency_cm-1": null, "zero_point_energy_meV_per_atom": null, "vibrational_entropy_J_per_K_mol_atoms": null, "isochoric_heat_capacity_J_per_K_mol_atoms": null}, "structure": {"cell": {"a": 4.189, "c": 24.705}, "sites": [["Ba", "3a", 0, 0, 0], ["Cu", "6c", 0, 0, 0.1445], ["Cu", "6c", 0, 0, 0.4442], ["As", "6c", 0, 0, 0.2428]], "relaxed_in": "r²SCAN", "starting_structure": "a measured one from the Crystallography Open Database"}, "ground_state": {"method": "r²SCAN", "program": "our DFT code", "energy_above_hull_meV_per_atom": 47, "magnetic_order": "none"}, "notes_on_the_results": {"notes": ["The imaginary modes weren't calculated again with more k-points, although too few can make one where the bands are steep.", "There are imaginary modes at 6 of the 8 wavevectors that were calculated. The lowest calculated mode is 45i cm⁻¹ at q = (1/2, 0, 1/2). It has 80% of its kinetic energy on Cu and 19% on As, and moves the atoms mostly perpendicular to c. Cu moves furthest. So the crystal, as calculated, would distort at 0 K, unless zero-point motion prevents it. Heat can make such a structure stable, which harmonic phonons can't show.", "The sums over the modes don't count as values, since they need every mode to be real. With every imaginary mode, which is 3.8% of all, taken as a real one of the same size, the sums over the zone give a mean frequency of 122 cm⁻¹, a zero-point energy of 22.8 meV per atom, and at 298 K an entropy of 42.1 and a heat capacity of 24.1 J/(K·mol of atoms).", "The remaining notes are on the crystal's structure and ground state.", "Another structure of this formula, one from Alexandria in space group Cmmm, lies 29 meV per atom below the crystal."]}, "run_times": {"this_property": ["Our DFT code, r²SCAN single point (7 atoms, 800 k-points): 17 s on 4 vCPUs (AMD EPYC).", "Our DFT code, r²SCAN single point, 54 runs: from 23 s (7 atoms, 800 k-points) to 2.8 min (28 atoms, 200 k-points) on 16 vCPUs (AMD EPYC), summing to 75 min.", "phonopy, phonon spectrum and thermal properties from given force constants (7 atoms): 2 s on 4 vCPUs (AMD EPYC).", "phonopy, phonon density of states from given force constants (7 atoms): 2 s on 4 vCPUs (AMD EPYC).", "phonopy, phonon dispersion from given force constants (7 atoms): 2 s on 4 vCPUs (AMD EPYC).", "Together these used 20 vCPU-hours."]}}